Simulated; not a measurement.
{"formula": "Rb2SiAs2", "space_group": "Ibam", "property": "infrared spectrum", "method": {"name": "r²SCAN+rVV10, from the harmonic vibrations at Γ and the Born charges, with the response to a field in r²SCAN", "program": "dft", "known_error": "In our tests of r²SCAN on 200 measured infrared and Raman lines of 41 crystals, half of the frequencies were within 1.6% and nine in ten within 7%, soft ones worst, but no intensity was compared with a measurement."}, "notes": ["By symmetry, the optical modes are 4Ag + 5B1g + 3B2g + 3B3g, seen in Raman spectra alone; 2B1u + 4B2u + 4B3u, seen in infrared spectra alone; and 2Au, seen in neither.", "Only a few kinds of bond are examined in naming a mode's motion, so it may also stretch others.", "The lines are at their harmonic, transverse frequencies. Stability away from Γ wasn't calculated. Intensities are areas, averaged over directions and for a mole of the formula as it's written. A relative one has the largest as 100, and is null where symmetry forbids the line. Brackets give the direction of the field that is absorbed. Only the main shares of the kinetic energy are given.", "The remaining notes are on the crystal's structure and ground state.", "The gap in r²SCAN+rVV10 is typically 20 to 30% too narrow, by our tests."], "values": {"infrared_active_lines": 10, "strongest_line_cm-1": 344, "its_intensity_km_per_mol": 798, "total_intensity_km_per_mol": 1077, "highest_polar_longitudinal_frequency_cm-1": 401, "lines": [{"frequency_cm-1": 58, "symmetry": "B3g", "relative_intensity": null, "raman_active": true, "kinetic_energy": "Rb 99%"}, {"frequency_cm-1": 59, "symmetry": "B1g", "relative_intensity": null, "raman_active": true, "kinetic_energy": "Rb 59%, As 40%"}, {"frequency_cm-1": 60, "symmetry": "B3u (∥ a)", "relative_intensity": 0, "raman_active": false, "kinetic_energy": "Rb 89%"}, {"frequency_cm-1": 61, "symmetry": "Ag", "relative_intensity": null, "raman_active": true, "kinetic_energy": "Rb 67%, As 33%"}, {"frequency_cm-1": 67, "symmetry": "B2u (∥ b)", "relative_intensity": 0, "raman_active": false, "kinetic_energy": "Rb 81%, As 18%"}, {"frequency_cm-1": 71, "symmetry": "Au", "relative_intensity": null, "raman_active": false, "kinetic_energy": "Rb 99%"}, {"frequency_cm-1": 72, "symmetry": "B1g", "relative_intensity": null, "raman_active": true, "kinetic_energy": "Rb 57%, As 43%"}, {"frequency_cm-1": 76, "symmetry": "B1u (∥ c)", "relative_intensity": 7, "raman_active": false, "kinetic_energy": "Rb 51%, As 41%"}, {"frequency_cm-1": 76, "symmetry": "B2g", "relative_intensity": null, "raman_active": true, "kinetic_energy": "Rb 99%"}, {"frequency_cm-1": 86, "symmetry": "B1g", "relative_intensity": null, "raman_active": true, "kinetic_energy": "Rb 82%, As 17%"}, {"frequency_cm-1": 86, "symmetry": "Ag", "relative_intensity": null, "raman_active": true, "kinetic_energy": "Rb 74%, As 26%"}, {"frequency_cm-1": 99, "symmetry": "B3u (∥ a)", "relative_intensity": 7, "raman_active": false, "kinetic_energy": "Rb 54%, As 45%"}, {"frequency_cm-1": 100, "symmetry": "B2u (∥ b)", "relative_intensity": 2, "raman_active": false, "kinetic_energy": "As 81%"}, {"frequency_cm-1": 101, "symmetry": "Ag", "relative_intensity": null, "raman_active": true, "kinetic_energy": "Rb 59%, As 41%"}, {"frequency_cm-1": 112, "symmetry": "B2u (∥ b)", "relative_intensity": 5, "raman_active": false, "kinetic_energy": "Rb 60%, As 39%"}, {"frequency_cm-1": 124, "symmetry": "B3u (∥ a)", "relative_intensity": 1, "raman_active": false, "kinetic_energy": "As 84%"}, {"frequency_cm-1": 135, "symmetry": "B3g", "relative_intensity": null, "raman_active": true, "kinetic_energy": "As 84%"}, {"frequency_cm-1": 135, "symmetry": "B2g", "relative_intensity": null, "raman_active": true, "kinetic_energy": "As 82%, Si 17%"}, {"frequency_cm-1": 190, "symmetry": "B1g", "relative_intensity": null, "raman_active": true, "kinetic_energy": "As 90%"}, {"frequency_cm-1": 193, "symmetry": "Au", "relative_intensity": null, "raman_active": false, "kinetic_energy": "As 99%"}, {"frequency_cm-1": 221, "symmetry": "Ag", "relative_intensity": null, "raman_active": true, "kinetic_energy": "As 100%"}, {"frequency_cm-1": 321, "symmetry": "B2g", "relative_intensity": null, "raman_active": true, "kinetic_energy": "Si 83%, As 17%", "motion": "stretches Si–As"}, {"frequency_cm-1": 323, "symmetry": "B3g", "relative_intensity": null, "raman_active": true, "kinetic_energy": "Si 85%", "motion": "stretches Si–As"}, {"frequency_cm-1": 344, "symmetry": "B1u (∥ c)", "relative_intensity": 100, "raman_active": false, "kinetic_energy": "Si 84%, As 16%", "motion": "stretches Si–As"}, {"frequency_cm-1": 376, "symmetry": "B3u (∥ a)", "relative_intensity": 4, "raman_active": false, "kinetic_energy": "Si 81%, As 19%", "motion": "stretches Si–As"}, {"frequency_cm-1": 397, "symmetry": "B2u (∥ b)", "relative_intensity": 6, "raman_active": false, "kinetic_energy": "Si 81%, As 18%", "motion": "stretches Si–As"}, {"frequency_cm-1": 415, "symmetry": "B1g", "relative_intensity": null, "raman_active": true, "kinetic_energy": "Si 91%", "motion": "stretches Si–As"}]}, "structure": {"cell": {"a": 7.221, "b": 13.758, "c": 6.374}, "sites": [["Rb", "8j", 0.1618, 0.3549, 0], ["Si", "4a", 0, 0, 0.25], ["As", "8j", 0.162, 0.0966, 0]], "relaxed_in": "r²SCAN+rVV10", "starting_structure": "a calculated one from the Materials Project"}, "ground_state": {"method": "r²SCAN+rVV10", "program": "dft", "energy_above_hull_meV_per_atom": 0, "magnetic_order": "none"}, "notes_on_the_results": {"notes": ["The Born charges, as means over directions and each element's atoms, are 1.18 for Rb, 1.75 for Si and −2.06 for As. A line's dipole needn't follow from the mean Born charges, since their principal values run from 0.93 to 1.45 for Rb, from 0.51 to 4.02 for Si and from −3.18 to −1.02 for As."]}, "run_times": {"this_property": ["r²SCAN+rVV10 finite-difference Γ-point phonons with their ground state (10 atoms, 48 k-points): 43 s on 16 vCPUs (AMD EPYC).", "r²SCAN DFPT permittivity and Born charges with their ground state (10 atoms, 48 k-points, further k-points of its own for the field's response): 40 s on 16 vCPUs (AMD EPYC).", "Together these used 22 vCPU-minutes."]}}